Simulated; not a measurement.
{"formula": "V2O5", "space_group": "Pnma", "property": "dielectric response", "method": {"name": "r²SCAN perturbation theory for the field, and r²SCAN+rVV10 finite displacements for the vibrations, at 0 K", "program": "dft", "known_error": "In our tests against measurements, in r²SCAN, electronic permittivities under 5, in transition metals' compounds, were typically 10% off (4 crystals), and static ones under 20 were 4% off (85, mostly measured at room temperature)."}, "notes": ["The indices and the reflectance, at normal incidence, hold well below the gap and above the vibrations, and the polarisability is by Clausius and Mossotti's relation. A single permittivity is a mean over directions, and the single index and the reflectance follow from the mean electronic permittivity. The principal indices are listed lowest first, and the birefringence is their spread.", "Tensors have x along a and y in the plane of a and b, and a Born tensor is that of the atom at its site's listed position, with a row for each direction of the field. An element's sites are numbered in the structure's order.", "The listed frequencies are harmonic, at Γ and transverse, with each degenerate set given once. Stability away from Γ wasn't calculated.", "The remaining notes are on the crystal's structure and ground state.", "In our tests on thirteen oxides of pentavalent V, the gap in r²SCAN was from 13% narrower than the measured one to 30% wider, and more often wider."], "caution": "The crystal's structure or ground state is in some doubt; see the notes after the results.", "values": {"static_permittivity": 14.8, "electronic_permittivity": 4.86, "ionic_permittivity": 9.94, "refractive_index": 2.2, "principal_refractive_indices": [1.921, 2.326, 2.342], "birefringence": 0.421, "reflectance_below_the_gap": 0.141, "electronic_polarisability_Å3_per_formula_unit": 11.6, "static_permittivity_tensor": [[16.7, 0, 0], [0, 21.0, 0], [0, 0, 6.76]], "electronic_permittivity_tensor": [[5.41, 0, 0], [0, 5.49, 0], [0, 0, 3.69]], "born_charges_e": [{"site": "V1", "mean": 4.76, "tensor": [[5.55, 0, 0.81], [0, 5.83, 0], [-0.22, 0, 2.91]]}, {"site": "V2", "mean": 5.23, "tensor": [[5.85, 0, -1.4], [0, 6.29, 0], [-0.24, 0, 3.55]]}, {"site": "O1", "mean": -2.89, "tensor": [[-2.63, 0, -0.28], [0, -5.23, 0], [-0.32, 0, -0.81]]}, {"site": "O2", "mean": -2.46, "tensor": [[-5.35, 0, 1.47], [0, -1.01, 0], [0.77, 0, -1.02]]}, {"site": "O3", "mean": -0.98, "tensor": [[-1.01, 0, -0.52], [0, -0.54, 0], [-0.47, 0, -1.39]]}, {"site": "O4", "mean": -2.41, "tensor": [[-1.41, 0, 1.22], [0, -4.74, 0], [0.61, 0, -1.08]]}, {"site": "O5", "mean": -1.26, "tensor": [[-1.01, 0, -1.05], [0, -0.6, 0], [-0.83, 0, -2.16]]}], "infrared_active_frequencies_cm-1": [58, 61, 86, 98, 98, 98, 107, 229, 252, 269, 270, 276, 278, 284, 363, 370, 395, 406, 420, 428, 492, 514, 560, 572, 652, 655, 759, 759, 1037, 1060, 1076, 1096], "permittivity_that_each_adds": [0.01, 0.47, 0.02, 0.0, 0.01, 0.18, 0.15, 1.14, 0.0, 0.01, 0.56, 0.03, 0.03, 0.61, 0.64, 0.06, 0.05, 0.41, 2.05, 0.0, 0.98, 1.87, 0.02, 0.0, 0.01, 0.14, 0.36, 0.02, 0.04, 0.11, 0.0, 0.0], "other_optical_frequencies_cm-1": [66, 74, 93, 110, 131, 144, 146, 158, 159, 160, 171, 171, 194, 216, 220, 237, 242, 267, 274, 275, 286, 288, 291, 291, 294, 310, 312, 342, 363, 400, 407, 493, 502, 504, 514, 543, 544, 628, 641, 700, 700, 729, 729, 780, 862, 1059, 1071, 1086, 1104], "highest_polar_longitudinal_frequency_cm-1": 1111}, "measured": ["Measured on V2O5 (Pmmn): electronic permittivity 4.", "Measured on V2O5 (Pmmn): highest zone-centre phonon 992 cm⁻¹ (Raman spectroscopy).", "Measured on V2O5 (layered V2O5 (PDF 41-1426), Pmmn): highest zone-centre phonon 996 cm⁻¹ (powder, operando Raman spectroscopy).", "Measured on V2O5 (Pmmn): refractive index 2.42.", "Measured on V2O5 (Pmmn): static permittivity 13.84.", "Measured on V2O5 (Pmmn): static permittivity 14."], "structure": {"cell": {"a": 9.897, "b": 3.555, "c": 9.849}, "sites": [["V", "4c", 0.0703, 0.25, 0.1064], ["V", "4c", 0.374, 0.25, 0.0168], ["O", "4c", 0.0711, 0.25, 0.5372], ["O", "4c", 0.2441, 0.25, 0.1437], ["O", "4c", 0.2882, 0.25, 0.8826], ["O", "4c", 0.4359, 0.25, 0.544], ["O", "4c", 0.4955, 0.25, 0.2523]], "relaxed_in": "r²SCAN+rVV10", "starting_structure": "a calculated one from the Materials Project"}, "ground_state": {"method": "r²SCAN+rVV10", "program": "dft", "energy_above_hull_meV_per_atom": 26, "magnetic_order": "none"}, "notes_on_the_results": {"notes": ["Light that passes straight through the layers has indices of 2.326 and 2.342, which differ by 0.016.", "For a field straight across the layers the static permittivity is 6.76. Of the 9.94 that the ions add to the mean permittivity, 2.05 comes from the vibration at 420 cm⁻¹ (kinetic energy 74% O and 26% V), 1.87 from that at 514 cm⁻¹ (84% O and 16% V) and 1.14 from that at 229 cm⁻¹ (97% O). The lowest vibration that adds 0.1 or more is at 61 cm⁻¹ (53% V and 47% O), and adds 0.47. The polar vibrations' mean frequency, weighted by what each adds and taken over inverse squares, is 208 cm⁻¹.", "The lowest optical vibration's kinetic energy is 52% O and 48% V, and the highest one's 75% O and 25% V.", "The structure's symmetry forbids piezoelectricity.", "The remaining notes are on the crystal's structure and ground state.", "The crystal lies 26 meV per atom above another structure of this formula, one from our own calculations in space group P4/n."]}, "run_times": {"this_property": ["r²SCAN+rVV10 finite-difference Γ-point phonons with their ground state (28 atoms, 40 k-points): 3.1 min on 16 vCPUs (AMD EPYC).", "r²SCAN DFPT permittivity and Born charges with their ground state (28 atoms, 40 k-points, further k-points of its own for the field's response): 21 s on 16 vCPUs (AMD EPYC).", "Together these used 56 vCPU-minutes."]}}